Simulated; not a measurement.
{"formula": "ZrO2", "space_group": "P2_1/c", "property": "point defect", "of": {"defect": "H on O's site", "site": ["O", "4e", 0.4313, 0.1674, 0.6551]}, "method": {"name": "HSE06 supercell at one k-point, with the atoms relaxed from where r²SCAN left them after a search in PBEsol, and corrected for its size, with r²SCAN's changes of energy in a larger supercell of 144 atoms", "program": "VASP 6.6.1, with our DFT code for the band gap and the permittivities, and pydefect 0.10.1 for the correction", "known_error": "This sort of defect wasn't checked systematically, but donors' levels deeper than 0.1 eV were 0.3 eV from measured ones on average, and anion vacancies' 0.5 eV; those tests had no larger supercell and no relaxation in the hybrid. This method failed a later check on impurities of many sorts, though it would have passed without the cases in Ge. It missed 11 of 52 measured levels, and we allowed at most a fifth. With each missed one put at a band edge, it was off by 17% of the gap on average, and a guess of mid-gap by 24%. That leaves out 54 more, which it hadn't settled or hadn't been run for. Of the 33 in hosts other than Ge it missed 2, and was off by 9%, against that guess's 24%."}, "notes": ["Only the nearest neighbours are listed, so longer bonds may be left out. An element's sites are numbered in the order in which the structure lists them.", "The remaining notes are on the crystal's structure and ground state.", "The gap in r²SCAN is typically 20 to 30% too narrow, by our tests."], "caution": "Some of these results are doubtful; see the notes after them.", "values": {"host_band_gap_eV": 5.26, "stable_charges": [1, 0, -1], "transition_levels": [{"charges": "+1/0", "above_valence_band_eV": 4.89, "below_conduction_band_eV": 0.37}, {"charges": "0/-1", "above_valence_band_eV": 5.12, "below_conduction_band_eV": 0.14}], "capture_of_a_carrier": {"charge_before": 0, "captures": "hole", "zero_phonon_line_eV": 4.89, "relaxation_energy_eV": 0.88, "mean_phonon_energy_meV": 69, "huang_rhys_factor": 12.7, "classical_barrier_to_nonradiative_capture_eV": 4.57, "emission_peak_if_radiative_eV": 4.01, "emission_width_at_300_K_eV": 0.62}}, "structure": {"cell": {"a": 5.154, "b": 5.225, "c": 5.332, "beta": 99.41}, "sites": [["Zr", "4e", 0.2239, 0.0422, 0.2903], ["O", "4e", 0.0503, 0.7427, 0.5222], ["O", "4e", 0.4313, 0.1674, 0.6551]], "relaxed_in": "r²SCAN", "starting_structure": "a measured one from the Crystallography Open Database"}, "ground_state": {"method": "r²SCAN", "program": "our DFT code", "energy_above_hull_meV_per_atom": 0, "magnetic_order": "none"}, "notes_on_the_results": {"notes": ["Charges from +1 to −1 were calculated, in a supercell of 72 atoms whose images lie 9.6 Å apart. There, at one mean-value k-point, away from Γ, VASP relaxed 43 defect structures with PBEsol, and then, with r²SCAN, the best at each charge that the defect held. A relaxation stops, often at its first step in the second functional, once it is predicted to gain under 4 meV more in the first or 8 meV in the second, and that gain is counted. One that runs out of steps may have up to 50 meV left. The size correction (after Kumagai and Oba) uses a static permittivity of 17 to 23 by axis. Each of two sites of O had its own search through the charges. The numbers here are for the site O2, on which the defect costs least in r²SCAN, to within 0.05 eV, at a charge of 0.", "VASP then relaxed the perfect cell and four of the defect's structures in HSE06, on the same lattice. The perfect cell's atoms moved by up to 0.01 Å, which gained 0.03 eV, and the defect's structures were given the same moves beforehand. The valence-band top is the perfect cell's highest level, moved by r²SCAN's step from its k-point to the true top. The gap of 5.26 eV is HSE06's by our DFT code on r²SCAN's structure, plus the 0.05 eV by which relaxing widened it at the cell's k-point.", "With r²SCAN, VASP also relaxed the states that are stable or nearly so in a larger supercell, of 144 atoms whose images lie 12.5 Å apart, and corrected them likewise. That changed their energies by +0.01 eV at +1, +0.02 eV at 0 and +0.01 eV at −1. HSE06 wasn't run in that cell, and its energies at those charges are given the same changes.", "As the Fermi level rises through the gap, the defect's charge goes from +1 to 0, then −1. (+1/0) lies 4.89 eV above the valence-band top and 0.37 eV below the conduction-band bottom. (0/−1) lies 5.12 eV above the valence-band top and 0.14 eV below the conduction-band bottom.", "Counting from the valence-band top, the study from r²SCAN's energies, in HSE06's gap of 5.21 eV on r²SCAN's structure, has (+1/0) at 4.61 eV; (0/−1) unsettled at 5.11 eV. That study's energy at a charge of 0 isn't plain r²SCAN's, whose self-interaction tends to spread a carrier. The trapped electron's energy is taken from its orbital, as calculated in the same structure without that carrier.", "At a charge of +1, it has 3 Zr at 2.13 to 2.20 Å and 2 O at 2.44 to 2.48 Å, where O had 3 Zr at 2.06 to 2.15 Å and 2 O at 2.54 to 2.58 Å. At a charge of 0, with one unpaired electron and 61% of the atoms' spin on one Zr, it has 3 Zr at 2.11 to 2.19 Å and 2 O at 2.45 to 2.50 Å, where O had 3 Zr at 2.06 to 2.15 Å and 2 O at 2.54 to 2.58 Å. At a charge of −1, it has 3 Zr at 2.06 to 2.18 Å and 1 O at 2.47 Å, where O had 3 Zr at 2.06 to 2.15 Å and 1 O at 2.58 Å, and lies 0.3 Å off the site.", "The defect's own relaxation in HSE06 gained 0.00 eV at +1, 0.01 eV at 0 and 0.04 eV at −1. With self-interaction taken out, the study in r²SCAN traps an electron 0.59 eV from the conduction-band bottom, at a charge of 0. Methods can differ by half an eV or more on such a carrier, even on one structure.", "At a charge of 0 the defect can capture a hole from the valence-band top, which frees 4.89 eV. The atoms then move, by 1.7 amu^½ Å in mass-weighted distance, and give 0.88 eV to phonons, so the emission peaks at 4.01 eV. Of that relaxation, 0.32 eV is the correction for the cell's size, mostly for the ions' polarisation beyond it. The motion and its forces are only those within the cell. By the forces that set off that motion, the phonons' mean energy is 69 meV, and so the Huang–Rhys factor is 13. That makes the band 0.58 eV wide at half its height in the cold, and 0.62 eV at 300 K. The two states' parabolas cross 4.6 eV up, which is the classical barrier to capture without light. Any error in HSE06's gap passes into these energies. Stiff modes rule the phonons' mean energy, so the Huang–Rhys factor is a lower bound. In our one test, HSE06 put the emission of C in GaN 0.6 eV too low.", "The levels on the other site are only for information, and are from r²SCAN's energies in the first supercell, counted from HSE06's valence-band top. On O1 it costs 0.47 eV more in mid-gap, and has (+1/0) at 4.49 eV; (0/−1) unsettled at 4.83 eV; (−1/−2) at 4.95 eV.", "The charge 0 is stable by only 0.12 eV, which is within this method's error, so it may not be stable at all. HSE06 often makes so wide a gap too narrow, by a few tenths of an eV or, in the widest, by over 2 eV, so levels may lie further from one edge or both than is given, and one just inside the true gap may be missed.", "The functionals r²SCAN and HSE06 agree that this defect can turn positive (a donor level) or negative (an acceptor level), and that it is stable at a charge of +1, 0 and −1. A level counts here however deep it is, and needn't dope the crystal. The one level that can be compared is (+1/0): r²SCAN and HSE06 put it 88% and 93% of the way up their gaps, and differ by 5% of the gap. Levels that aren't settled in r²SCAN are left out of this comparison, and the functionals may differ more on those. These results aren't independent: the hybrid starts from r²SCAN's structures and spins and tries no other charge, and r²SCAN takes HSE06's band edges. The defect wasn't calculated in DD-RSH-CAM."]}, "run_times": {"this_property": ["Our DFT code, r²SCAN single point (12 atoms, 72 k-points): 8 s on 4 vCPUs (AMD EPYC).", "Our DFT code, HSE06 single point with band energies (12 atoms, 40 k-points, bands at 5 k-points): 29 s on 16 vCPUs (AMD EPYC).", "Our DFT code, r²SCAN single point with band energies (12 atoms, 126 k-points, bands at 4 k-points): 7 s on 4 vCPUs (AMD EPYC).", "Our DFT code, r²SCAN DFPT Γ-point phonons, permittivity and Born charges with their ground state (12 atoms, 72 k-points, further k-points of its own for the field's response): 28 s on 16 vCPUs (Intel Xeon).", "pydefect, finite-size charge corrections, 61 runs: 2 to 5 s each on 4 vCPUs (AMD EPYC), summing to 2.7 min.", "Its runs, timed or not, include those on the perfect crystal, and the semilocal search for the defect's structures."]}}